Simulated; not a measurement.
{"formula": "Ca5Ge3H", "space_group": "I4/mcm", "property": "magnetic ground state among collinear orders", "method": {"name": "r²SCAN", "program": "dft", "known_error": "On metals with no moment on V to Ni or in an f shell in our tests, it told rightly whether a magnet has a net moment or is an antiferromagnet in 4 of 7, gave moments to 7 of 18 that have no magnetic order, and made weak magnets' moments several times too large. Its competing phases and elements may have used one too. Put on one zero, their energies agreed within 0.13 meV per atom in nine of ten, but about one magnetic run in fifty ended in another state."}, "notes": ["The moments are spins alone, and a site's is that within a sphere whose radius is about 0.4 of its atom's shortest bond.", "A label such as Ca1 counts that element's sites, in the structure's order."], "caution": "Some of these results are doubtful; see the notes after them.", "values": {"magnetic_order": "ferromagnetic", "kind_of_order_is_decided_in_this_method": true, "net_moment_μB_per_formula_unit": 0.92, "magnetisation_T": 0.05, "site_moments_μB": {"Ca1": 0.07, "Ge1": 0.1, "Ge2": 0.09}, "spin_polarisation_at_fermi_level_percent": -42, "list_of_orders": [{"order": "parallel spins", "energy_meV_per_magnetic_atom": 0}, {"order": "no moments", "energy_meV_per_magnetic_atom": 7.6}]}, "structure": {"cell": {"a": 7.691, "c": 14.551}, "sites": [["Ca", "4c", 0, 0, 0], ["Ca", "16l", 0.1667, 0.6667, 0.1498], ["Ge", "4a", 0, 0, 0.25], ["Ge", "8h", 0.3839, 0.8839, 0], ["H", "4b", 0, 0.5, 0.25]], "relaxed_in": "r²SCAN", "starting_structure": "a calculated one from the Materials Project"}, "ground_state": {"method": "r²SCAN", "program": "dft", "energy_above_hull_meV_per_atom": 0}, "notes_on_the_results": {"notes": ["By their coarse meshes of k-points, the list's energies can be several meV off.", "The polarisation is averaged over about 0.1 eV, and is negative since it favours the minority spin.", "DFT often gives a metal weak moments that the real one lacks, so this one's may not be real.", "This is the lowest state found from seven collinear starts. The list's distances and energies, per magnetic atom, are from rougher runs with fewer k-points, on the structure relaxed from parallel spins. With the two compared states relaxed and with the full k-points, the best other state lies 6.6 meV per magnetic atom higher. The atoms that count as magnetic here are 1/5 of the Ca and all of the Ge.", "It isn't a half-metal: the majority spin has a gap of 0.92 eV, but the Fermi level lies 0.06 eV below it."]}}